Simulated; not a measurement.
{"material": "amorphous AlYO₃ on GaAs", "family": "amorphous insulators on silicon, germanium and other cubic channels", "design": {"channel": "GaAs", "host": "Al", "guest": "Y", "share": 0.5, "nitrogen": 0}, "what": "one periodic stack of amorphous AlYO₃ and GaAs(001), with two interfaces", "formula": "Al28Ga48Y28As40O96", "method": "A stack is periodic, with two abrupt interfaces on GaAs(001), and has no native oxide, interlayer, hydrogen or fixed charge. Both of the channel's faces end in Ga. The insulator has just enough extra anions to take the electrons of the faces' cut bonds. The insulator was melted and quenched between the faces by the learned potential PET-MAD, with every mass set to 25 u, under restraints that keep the channel whole, its back bonds free of anions, the anions apart and the film unpolarised. Then r²SCAN relaxed it for up to about eight steps at one k-point, with the channel's inner planes held, and lined up the two sides by the potentials at their atoms. The insulator's edges are medians over 6 cells of the glass alone, which PET-MAD quenched and r²SCAN relaxed. They are from PBE0 with 1/ε∞ of exact exchange, in one snapshot of PET-MAD's zero-point and 300 K vibrations. The channel's edges are HSE06's at r²SCAN's lattice, with the valence edge raised as spin–orbit coupling raises r²SCAN's. The code is our DFT code, but for the channel's lattice and spin–orbit shift and the glass's ε∞, which are VASP's.", "check_against_measurements": {"summary": "This method failed its check, against internal photoemission from one group on 12 channels and photoemission from seven groups on silicon. Between channels, a change in the insulator's conduction edge over the channel's valence edge was 0.68 eV off (root mean square), where 0.5 was allowed and predicting no change gives 0.70. A change of insulator was 0.69 eV off for electrons, against 0.64, and 0.87 for holes, against 0.92. Without silica, both were about twice as far off as predicting no change. Against internal photoemission, the conduction edges of insulators other than silica lay 0.5 eV too low on silicon, on average, and 0.5 eV too high on germanium. Barriers for holes were 0.7 eV too high on average, and Al₂O₃'s and HfO₂'s on silicon 0.9 to 2.3 eV too high. Nine of the alloy channels weren't compared, SiGe among them. The channel's gap, which the barrier for electrons subtracts, is unchecked, as are the density, the permittivity and the bonds.", "properties": {}}, "caveats": ["The potential feels no long-range field, and it sets where the ions near the interface end up, and so the interface's dipole. Melting eight pairs again in r²SCAN moved their mean barriers by up to 0.7 eV, and the standard errors leave that out.", "A stack has a gap if r²SCAN gives it over 0.3 eV at its one k-point. The others are averaged in, and the mean is unsound if they are the majority.", "By our own rule, a cell is partly crystallised if its cations' strongest Bragg peak is over half a perfect crystal's. Glassy ones have 0.15 to 0.4 of it, and some lie between.", "The hybrid's gaps of these glasses can miss those of real films by about 2 eV either way. Silica's is 9.9 eV against a measured 8.9 (Afanas'ev and Stesmans, 2000)."], "against_photoemission": "This very pair wasn't compared. In the check's Al₂O₃ on GaAs, the insulator's conduction edge over the channel's valence edge is 0.12 eV below one group's measured value, and the barrier for holes is 1.19 eV above what follows from that group's gap of the insulator. In the check's AlLaO₃ on GaAs, the insulator's conduction edge over the channel's valence edge is 0.48 eV above one group's measured value, and the barrier for holes is 0.13 eV below what follows from that group's gap of the insulator. This design may miss by another amount.", "this_stack": {"electron_barrier_ev": 2.087, "hole_barrier_ev": 3.1, "r2scan_gap_at_one_k_point_ev": 1.529}, "mean_of_all_stacks": {"electron_barrier_ev": 2.01, "hole_barrier_ev": 3.177, "percent_with_a_gap": 100.0}, "partly_crystallised": false, "strongest_bragg_peak_of_the_cations": 0.139, "mean_atom_of_the_channel_faces": {"bonds_to_insulator_anions": 1.938, "bonds_to_insulator_cations": 0.125, "bonds_along_the_face": 0.0, "share_with_under_four_bonds": 0.062}, "largest_force_left_ev_angstrom": 0.205, "quench_ps": 13.8, "structure_from_learned_potential": {"lattice_angstrom": [[11.336, 0.0, 0.0], [0.0, 11.336, 0.0], [0.0, 0.0, 32.651]], "sites_fractional": [["Ga", 0.9642, 0.9826, 0.4411], ["Ga", 0.2176, 0.2641, 0.4384], ["Ga", 0.9908, 0.5016, 0.4343], ["Ga", 0.2719, 0.776, 0.4347], ["Ga", 0.4814, 0.9972, 0.441], ["Ga", 0.7879, 0.2854, 0.43], ["Ga", 0.5459, 0.5494, 0.4397], ["Ga", 0.7511, 0.7646, 0.4294], ["As", 0.1137, 0.3809, 0.3882], ["As", 0.3642, 0.135, 0.3983], ["As", 0.1209, 0.884, 0.3954], ["As", 0.3821, 0.6279, 0.3957], ["As", 0.6276, 0.3879, 0.3945], ["As", 0.8811, 0.1274, 0.3914], ["As", 0.6161, 0.8894, 0.3918], ["As", 0.8798, 0.6356, 0.39], ["Ga", 0.0007, 0.2492, 0.3457], ["Ga", 0.2499, 0.0056, 0.3502], ["Ga", 0.0071, 0.756, 0.3478], ["Ga", 0.2523, 0.5014, 0.3489], ["Ga", 0.4982, 0.2535, 0.3512], ["Ga", 0.7497, 0.0046, 0.3481], ["Ga", 0.4999, 0.7539, 0.3484], ["Ga", 0.7534, 0.5043, 0.3479], ["As", 0.125, 0.125, 0.3038], ["As", 0.375, 0.375, 0.3038], ["As", 0.125, 0.625, 0.3038], ["As", 0.375, 0.875, 0.3038], ["As", 0.625, 0.125, 0.3038], ["As", 0.875, 0.375, 0.3038], ["As", 0.625, 0.625, 0.3038], ["As", 0.875, 0.875, 0.3038], ["Ga", 0.0, 0.0, 0.2604], ["Ga", 0.25, 0.25, 0.2604], ["Ga", 0.0, 0.5, 0.2604], ["Ga", 0.25, 0.75, 0.2604], ["Ga", 0.5, 0.0, 0.2604], ["Ga", 0.75, 0.25, 0.2604], ["Ga", 0.5, 0.5, 0.2604], ["Ga", 0.75, 0.75, 0.2604], ["As", 0.125, 0.375, 0.217], ["As", 0.375, 0.125, 0.217], ["As", 0.125, 0.875, 0.217], ["As", 0.375, 0.625, 0.217], ["As", 0.625, 0.375, 0.217], ["As", 0.875, 0.125, 0.217], ["As", 0.625, 0.875, 0.217], ["As", 0.875, 0.625, 0.217], ["Ga", 0.0, 0.25, 0.1736], ["Ga", 0.25, 0.0, 0.1736], ["Ga", 0.0, 0.75, 0.1736], ["Ga", 0.25, 0.5, 0.1736], ["Ga", 0.5, 0.25, 0.1736], ["Ga", 0.75, 0.0, 0.1736], ["Ga", 0.5, 0.75, 0.1736], ["Ga", 0.75, 0.5, 0.1736], ["As", 0.125, 0.125, 0.1302], ["As", 0.375, 0.375, 0.1302], ["As", 0.125, 0.625, 0.1302], ["As", 0.375, 0.875, 0.1302], ["As", 0.625, 0.125, 0.1302], ["As", 0.875, 0.375, 0.1302], ["As", 0.625, 0.625, 0.1302], ["As", 0.875, 0.875, 0.1302], ["Ga", 0.0, 0.001, 0.0883], ["Ga", 0.2492, 0.2529, 0.0841], ["Ga", 0.0005, 0.4973, 0.0853], ["Ga", 0.2524, 0.7479, 0.09], ["Ga", 0.4975, 0.0061, 0.087], ["Ga", 0.7539, 0.246, 0.0874], ["Ga", 0.505, 0.4959, 0.0874], ["Ga", 0.7559, 0.7453, 0.0849], ["As", 0.1094, 0.3607, 0.0395], ["As", 0.394, 0.1462, 0.0376], ["As", 0.1325, 0.8762, 0.0473], ["As", 0.3691, 0.617, 0.0461], ["As", 0.6382, 0.3762, 0.0432], ["As", 0.8752, 0.1177, 0.0445], ["As", 0.6216, 0.8768, 0.0458], ["As", 0.8934, 0.6291, 0.0386], ["Ga", 0.971, 0.2397, 0.992], ["Ga", 0.2861, 0.9813, 0.0132], ["Ga", 0.0518, 0.7354, 0.9981], ["Ga", 0.2216, 0.5048, 0.0027], ["Ga", 0.5642, 0.2362, 0.991], ["Ga", 0.74, 0.0049, 0.0017], ["Ga", 0.4686, 0.7742, 0.0095], ["Ga", 0.7862, 0.4792, 0.9983], ["O", 0.0968, 0.4139, 0.7857], ["Al", 0.8203, 0.9283, 0.7148], ["O", 0.1321, 0.1438, 0.5672], ["Al", 0.5382, 0.5729, 0.8644], ["O", 0.021, 0.2598, 0.7173], ["O", 0.9719, 0.7257, 0.5284], ["O", 0.3213, 0.8366, 0.8951], ["O", 0.6289, 0.2415, 0.6222], ["O", 0.3853, 0.8767, 0.4624], ["Y", 0.414, 0.3614, 0.5147], ["O", 0.8445, 0.7445, 0.819], ["Al", 0.5297, 0.2815, 0.5836], ["O", 0.8783, 0.4909, 0.6426], ["O", 0.9688, 0.5051, 0.7244], ["Y", 0.1454, 0.1249, 0.7533], ["Y", 0.8631, 0.8869, 0.525], ["O", 0.7679, 0.5227, 0.5579], ["Y", 0.7897, 0.6471, 0.7649], ["O", 0.4974, 0.7184, 0.9563], ["Al", 0.2846, 0.9091, 0.5036], ["Y", 0.0263, 0.4473, 0.8477], ["Y", 0.2712, 0.4176, 0.902], ["O", 0.512, 0.0834, 0.6722], ["O", 0.4563, 0.8861, 0.6207], ["O", 0.3927, 0.2809, 0.8742], ["O", 0.8688, 0.0755, 0.7281], ["O", 0.5629, 0.6661, 0.5912], ["O", 0.7054, 0.0544, 0.5455], ["O", 0.2447, 0.3853, 0.5445], ["O", 0.8448, 0.5196, 0.8395], ["O", 0.3434, 0.9032, 0.5533], ["Y", 0.0372, 0.3058, 0.6008], ["Y", 0.0589, 0.9947, 0.6419], ["O", 0.1066, 0.6444, 0.6848], ["O", 0.2937, 0.7373, 0.7174], ["O", 0.0919, 0.5419, 0.479], ["O", 0.9421, 0.1614, 0.6454], ["O", 0.3507, 0.6474, 0.6422], ["Al", 0.4776, 0.7308, 0.6282], ["O", 0.0694, 0.8326, 0.9541], ["Al", 0.1119, 0.6707, 0.5124], ["O", 0.6738, 0.1297, 0.973], ["O", 0.6786, 0.8161, 0.5323], ["O", 0.7462, 0.2645, 0.6944], ["Y", 0.2746, 0.4869, 0.5993], ["O", 0.4212, 0.2598, 0.7851], ["O", 0.6823, 0.9392, 0.625], ["O", 0.3783, 0.8912, 0.9796], ["O", 0.8962, 0.9094, 0.6682], ["O", 0.5084, 0.5155, 0.4935], ["Al", 0.2292, 0.7217, 0.6666], ["Y", 0.9333, 0.9229, 0.9197], ["O", 0.9833, 0.0734, 0.8006], ["Al", 0.5737, 0.9292, 0.6666], ["O", 0.1623, 0.0351, 0.6952], ["O", 0.4663, 0.6609, 0.8306], ["O", 0.8598, 0.3522, 0.9726], ["O", 0.6867, 0.5701, 0.9679], ["Y", 0.0405, 0.1501, 0.8615], ["Al", 0.1062, 0.1179, 0.5126], ["Al", 0.0048, 0.5299, 0.6707], ["Al", 0.8933, 0.1987, 0.6947], ["O", 0.9058, 0.9513, 0.59], ["Y", 0.8253, 0.3628, 0.5226], ["O", 0.7059, 0.1222, 0.7967], ["O", 0.7125, 0.4522, 0.7636], ["O", 0.5348, 0.3097, 0.7107], ["Al", 0.393, 0.3231, 0.7372], ["Al", 0.9841, 0.3716, 0.752], ["O", 0.4143, 0.1839, 0.5696], ["O", 0.3183, 0.428, 0.9674], ["O", 0.2841, 0.0609, 0.6279], ["Y", 0.6322, 0.6309, 0.5282], ["Y", 0.8022, 0.2173, 0.9189], ["Al", 0.8523, 0.1328, 0.7793], ["Al", 0.3006, 0.8701, 0.7452], ["Y", 0.4967, 0.5152, 0.9632], ["O", 0.1516, 0.6258, 0.975], ["O", 0.4029, 0.8525, 0.7857], ["O", 0.5485, 0.3297, 0.9444], ["O", 0.8721, 0.7382, 0.9039], ["Al", 0.5294, 0.7674, 0.801], ["O", 0.2282, 0.0453, 0.4944], ["O", 0.6169, 0.893, 0.8101], ["Y", 0.9687, 0.5901, 0.5793], ["Al", 0.4397, 0.8466, 0.9283], ["O", 0.2035, 0.7769, 0.489], ["O", 0.986, 0.0267, 0.4962], ["O", 0.646, 0.2118, 0.878], ["Y", 0.1546, 0.7382, 0.9033], ["Y", 0.5463, 0.0199, 0.7658], ["O", 0.4615, 0.4196, 0.5834], ["O", 0.5742, 0.902, 0.9119], ["Al", 0.321, 0.0828, 0.6843], ["O", 0.755, 0.2146, 0.4789], ["O", 0.6628, 0.656, 0.4593], ["Y", 0.1675, 0.5767, 0.75], ["O", 0.0853, 0.9018, 0.866], ["Al", 0.3112, 0.9196, 0.6056], ["O", 0.3528, 0.4765, 0.735], ["Al", 0.2727, 0.1832, 0.5911], ["Y", 0.7863, 0.118, 0.6015], ["Y", 0.0032, 0.8475, 0.799], ["O", 0.8795, 0.2873, 0.7788], ["O", 0.4499, 0.0591, 0.8336], ["O", 0.8306, 0.7125, 0.6146], ["O", 0.8751, 0.2445, 0.5689], ["O", 0.6328, 0.5185, 0.6863], ["Y", 0.6967, 0.7491, 0.9375], ["O", 0.1036, 0.2547, 0.485], ["Y", 0.2886, 0.9395, 0.8354], ["Al", 0.8209, 0.8612, 0.6239], ["O", 0.8009, 0.8945, 0.9676], ["Al", 0.5369, 0.3157, 0.8891], ["O", 0.8305, 0.0475, 0.8845], ["O", 0.2001, 0.8425, 0.6333], ["O", 0.1066, 0.6894, 0.7954], ["O", 0.1302, 0.3091, 0.8781], ["Al", 0.6472, 0.15, 0.5079], ["O", 0.8762, 0.8171, 0.7454], ["O", 0.0908, 0.4872, 0.627], ["O", 0.536, 0.0541, 0.4908], ["O", 0.6645, 0.655, 0.8798], ["O", 0.2278, 0.3003, 0.6213], ["O", 0.2239, 0.1285, 0.8252], ["O", 0.6646, 0.9491, 0.7129], ["O", 0.1835, 0.931, 0.7744], ["O", 0.1475, 0.5574, 0.8833], ["Al", 0.8116, 0.6595, 0.8613], ["O", 0.8775, 0.4036, 0.4571], ["O", 0.8483, 0.8717, 0.4569], ["O", 0.3822, 0.9774, 0.7197], ["O", 0.895, 0.2887, 0.865], ["Al", 0.3691, 0.195, 0.8293], ["O", 0.3023, 0.2117, 0.7153], ["O", 0.9753, 0.1425, 0.9458], ["Al", 0.1378, 0.403, 0.506], ["Y", 0.4839, 0.6197, 0.7152], ["O", 0.008, 0.4202, 0.543], ["O", 0.2828, 0.3827, 0.468], ["Y", 0.7106, 0.5631, 0.6254], ["O", 0.6042, 0.2798, 0.535], ["O", 0.4367, 0.5295, 0.9031], ["Al", 0.5968, 0.212, 0.6737], ["Y", 0.6441, 0.0196, 0.86], ["O", 0.6019, 0.6908, 0.7608], ["O", 0.5943, 0.4291, 0.8579], ["Y", 0.7396, 0.3489, 0.8229], ["Al", 0.6705, 0.3953, 0.7168], ["O", 0.1621, 0.6176, 0.5599], ["Y", 0.5558, 0.9362, 0.5561], ["O", 0.5516, 0.7652, 0.6742]]}, "structure_after_r2scan": {"lattice_angstrom": [[11.336, 0.0, 0.0], [0.0, 11.336, 0.0], [0.0, 0.0, 32.651]], "sites_fractional": [["Ga", 0.9646, 0.9794, 0.438], ["Ga", 0.2356, 0.2626, 0.4355], ["Ga", 0.9794, 0.4911, 0.433], ["Ga", 0.2661, 0.7665, 0.4352], ["Ga", 0.4691, 0.9884, 0.4412], ["Ga", 0.7771, 0.2746, 0.429], ["Ga", 0.5461, 0.5404, 0.4378], ["Ga", 0.7495, 0.7618, 0.4278], ["As", 0.1166, 0.3795, 0.389], ["As", 0.3603, 0.1225, 0.3949], ["As", 0.1204, 0.8781, 0.3945], ["As", 0.3804, 0.6236, 0.3954], ["As", 0.6246, 0.3826, 0.3921], ["As", 0.8788, 0.1246, 0.3899], ["As", 0.6119, 0.8874, 0.3921], ["As", 0.8771, 0.6303, 0.3887], ["Ga", 0.0013, 0.249, 0.3463], ["Ga", 0.2473, 0.9987, 0.3487], ["Ga", 0.0052, 0.7523, 0.3476], ["Ga", 0.2518, 0.5012, 0.3489], ["Ga", 0.4947, 0.2479, 0.3512], ["Ga", 0.7463, 0.0015, 0.3481], ["Ga", 0.4979, 0.752, 0.3488], ["Ga", 0.7507, 0.5006, 0.3474], ["As", 0.125, 0.125, 0.3038], ["As", 0.375, 0.375, 0.3038], ["As", 0.125, 0.625, 0.3038], ["As", 0.375, 0.875, 0.3038], ["As", 0.625, 0.125, 0.3038], ["As", 0.875, 0.375, 0.3038], ["As", 0.625, 0.625, 0.3038], ["As", 0.875, 0.875, 0.3038], ["Ga", 0.0, 0.0, 0.2604], ["Ga", 0.25, 0.25, 0.2604], ["Ga", 0.0, 0.5, 0.2604], ["Ga", 0.25, 0.75, 0.2604], ["Ga", 0.5, 0.0, 0.2604], ["Ga", 0.75, 0.25, 0.2604], ["Ga", 0.5, 0.5, 0.2604], ["Ga", 0.75, 0.75, 0.2604], ["As", 0.125, 0.375, 0.217], ["As", 0.375, 0.125, 0.217], ["As", 0.125, 0.875, 0.217], ["As", 0.375, 0.625, 0.217], ["As", 0.625, 0.375, 0.217], ["As", 0.875, 0.125, 0.217], ["As", 0.625, 0.875, 0.217], ["As", 0.875, 0.625, 0.217], ["Ga", 0.0, 0.25, 0.1736], ["Ga", 0.25, 0.0, 0.1736], ["Ga", 0.0, 0.75, 0.1736], ["Ga", 0.25, 0.5, 0.1736], ["Ga", 0.5, 0.25, 0.1736], ["Ga", 0.75, 0.0, 0.1736], ["Ga", 0.5, 0.75, 0.1736], ["Ga", 0.75, 0.5, 0.1736], ["As", 0.125, 0.125, 0.1302], ["As", 0.375, 0.375, 0.1302], ["As", 0.125, 0.625, 0.1302], ["As", 0.375, 0.875, 0.1302], ["As", 0.625, 0.125, 0.1302], ["As", 0.875, 0.375, 0.1302], ["As", 0.625, 0.625, 0.1302], ["As", 0.875, 0.875, 0.1302], ["Ga", 0.9993, 0.002, 0.0872], ["Ga", 0.2474, 0.2538, 0.0838], ["Ga", 0.9984, 0.4983, 0.0851], ["Ga", 0.2511, 0.7488, 0.0896], ["Ga", 0.4981, 0.0048, 0.0864], ["Ga", 0.7554, 0.2432, 0.0861], ["Ga", 0.5042, 0.4954, 0.0871], ["Ga", 0.7545, 0.7454, 0.0846], ["As", 0.1036, 0.3601, 0.0387], ["As", 0.3929, 0.1453, 0.0371], ["As", 0.1301, 0.875, 0.0459], ["As", 0.3654, 0.6147, 0.0455], ["As", 0.6332, 0.3709, 0.0426], ["As", 0.8747, 0.115, 0.0406], ["As", 0.6191, 0.8735, 0.0438], ["As", 0.888, 0.6273, 0.0375], ["Ga", 0.965, 0.2455, 0.9874], ["Ga", 0.2838, 0.982, 0.0121], ["Ga", 0.0444, 0.7365, 0.9969], ["Ga", 0.2168, 0.5049, 0.0023], ["Ga", 0.5597, 0.2322, 0.9892], ["Ga", 0.7374, 0.9979, 0.998], ["Ga", 0.4628, 0.7702, 0.0079], ["Ga", 0.775, 0.4763, 0.9979], ["O", 0.0806, 0.3841, 0.7807], ["Al", 0.7982, 0.8906, 0.7124], ["O", 0.1233, 0.1401, 0.5613], ["Al", 0.5193, 0.5619, 0.8624], ["O", 0.001, 0.2234, 0.7178], ["O", 0.9503, 0.7167, 0.5229], ["O", 0.3154, 0.8372, 0.8945], ["O", 0.6032, 0.2309, 0.6231], ["O", 0.3784, 0.8636, 0.463], ["Y", 0.4148, 0.3679, 0.5129], ["O", 0.8241, 0.7461, 0.8207], ["Al", 0.5098, 0.2824, 0.5848], ["O", 0.851, 0.5708, 0.6453], ["O", 0.9604, 0.4707, 0.718], ["Y", 0.1257, 0.1062, 0.7571], ["Y", 0.8531, 0.8864, 0.5215], ["O", 0.7486, 0.5038, 0.5587], ["Y", 0.7711, 0.6322, 0.7678], ["O", 0.4848, 0.7128, 0.9542], ["Al", 0.2756, 0.8975, 0.5044], ["Y", 0.0227, 0.4643, 0.8396], ["Y", 0.2567, 0.4066, 0.9002], ["O", 0.533, 0.0627, 0.6787], ["O", 0.4317, 0.8736, 0.6296], ["O", 0.378, 0.2634, 0.8737], ["O", 0.837, 0.0435, 0.7249], ["O", 0.5213, 0.7063, 0.5722], ["O", 0.6878, 0.0436, 0.5445], ["O", 0.24, 0.4108, 0.5334], ["O", 0.8284, 0.5195, 0.8321], ["O", 0.3293, 0.8996, 0.5554], ["Y", 0.0144, 0.2805, 0.5987], ["Y", 0.025, 0.9653, 0.6424], ["O", 0.0995, 0.6222, 0.6801], ["O", 0.2838, 0.7245, 0.7126], ["O", 0.0793, 0.5322, 0.478], ["O", 0.9191, 0.1381, 0.6441], ["O", 0.3271, 0.6371, 0.6344], ["Al", 0.4525, 0.7187, 0.6192], ["O", 0.0541, 0.8294, 0.9513], ["Al", 0.0932, 0.6629, 0.5121], ["O", 0.6678, 0.1248, 0.9705], ["O", 0.6718, 0.8212, 0.5157], ["O", 0.735, 0.2512, 0.6928], ["Y", 0.2479, 0.4795, 0.5955], ["O", 0.3712, 0.2525, 0.7837], ["O", 0.658, 0.9254, 0.619], ["O", 0.3762, 0.8918, 0.9783], ["O", 0.8656, 0.8706, 0.6638], ["O", 0.5155, 0.5168, 0.4923], ["Al", 0.2154, 0.7099, 0.6633], ["Y", 0.9212, 0.8966, 0.9104], ["O", 0.9667, 0.0593, 0.7984], ["Al", 0.5617, 0.9166, 0.6628], ["O", 0.1254, 0.0199, 0.6954], ["O", 0.4463, 0.6522, 0.8293], ["O", 0.8468, 0.3516, 0.9702], ["O", 0.6718, 0.5655, 0.9682], ["Y", 0.0183, 0.16, 0.8613], ["Al", 0.1061, 0.1147, 0.5073], ["Al", 0.9808, 0.5269, 0.668], ["Al", 0.8733, 0.1697, 0.6943], ["O", 0.8884, 0.9435, 0.5883], ["Y", 0.7988, 0.3488, 0.522], ["O", 0.6854, 0.0946, 0.7923], ["O", 0.7037, 0.4417, 0.7621], ["O", 0.5213, 0.29, 0.7145], ["Al", 0.3697, 0.3077, 0.7345], ["Al", 0.9645, 0.343, 0.7487], ["O", 0.3954, 0.1896, 0.5673], ["O", 0.3052, 0.4225, 0.9657], ["O", 0.2652, 0.058, 0.6276], ["Y", 0.6405, 0.6364, 0.5244], ["Y", 0.7874, 0.21, 0.9174], ["Al", 0.8322, 0.1082, 0.7765], ["Al", 0.285, 0.8558, 0.7411], ["Y", 0.4837, 0.5073, 0.9612], ["O", 0.1494, 0.6285, 0.9742], ["O", 0.3911, 0.8411, 0.7799], ["O", 0.5414, 0.3226, 0.9413], ["O", 0.8546, 0.7163, 0.9037], ["Al", 0.5113, 0.7512, 0.7972], ["O", 0.2202, 0.0299, 0.4898], ["O", 0.6003, 0.8743, 0.8068], ["Y", 0.9335, 0.5831, 0.5775], ["Al", 0.4342, 0.8455, 0.9274], ["O", 0.1944, 0.7641, 0.4894], ["O", 0.9789, 0.0322, 0.4921], ["O", 0.6347, 0.2027, 0.8737], ["Y", 0.16, 0.726, 0.9071], ["Y", 0.5314, 0.9976, 0.76], ["O", 0.4483, 0.4243, 0.5862], ["O", 0.5683, 0.895, 0.9088], ["Al", 0.2713, 0.0718, 0.6837], ["O", 0.728, 0.2064, 0.4767], ["O", 0.6683, 0.6431, 0.4543], ["Y", 0.1502, 0.5426, 0.7437], ["O", 0.0779, 0.857, 0.862], ["Al", 0.2955, 0.9148, 0.6077], ["O", 0.3346, 0.4613, 0.7287], ["Al", 0.2574, 0.1753, 0.5887], ["Y", 0.7573, 0.1077, 0.6016], ["Y", 0.9944, 0.8151, 0.7978], ["O", 0.8529, 0.264, 0.7749], ["O", 0.4351, 0.0473, 0.8285], ["O", 0.7782, 0.7174, 0.5899], ["O", 0.8476, 0.2334, 0.5691], ["O", 0.616, 0.4867, 0.6832], ["Y", 0.6836, 0.7403, 0.9371], ["O", 0.1208, 0.2569, 0.4815], ["Y", 0.2766, 0.9215, 0.8335], ["Al", 0.794, 0.8464, 0.6164], ["O", 0.7928, 0.8902, 0.9617], ["Al", 0.5231, 0.3034, 0.8863], ["O", 0.8259, 0.0437, 0.8817], ["O", 0.1802, 0.8352, 0.6325], ["O", 0.0661, 0.6362, 0.7925], ["O", 0.1183, 0.3154, 0.8684], ["Al", 0.6255, 0.1415, 0.5087], ["O", 0.867, 0.7883, 0.7435], ["O", 0.0369, 0.4581, 0.6237], ["O", 0.517, 0.0446, 0.4909], ["O", 0.6465, 0.64, 0.8789], ["O", 0.2066, 0.2981, 0.6142], ["O", 0.2042, 0.1054, 0.8271], ["O", 0.642, 0.8887, 0.7095], ["O", 0.1673, 0.9046, 0.7729], ["O", 0.1429, 0.5539, 0.8815], ["Al", 0.792, 0.6496, 0.8602], ["O", 0.8703, 0.3889, 0.4562], ["O", 0.8526, 0.8673, 0.4525], ["O", 0.3519, 0.972, 0.7151], ["O", 0.8772, 0.2932, 0.8633], ["Al", 0.347, 0.1794, 0.8287], ["O", 0.2766, 0.2048, 0.7096], ["O", 0.9756, 0.1624, 0.9382], ["Al", 0.107, 0.3989, 0.5078], ["Y", 0.4728, 0.5969, 0.7092], ["O", 0.9861, 0.4006, 0.5417], ["O", 0.3616, 0.3398, 0.4532], ["Y", 0.676, 0.5685, 0.625], ["O", 0.5919, 0.274, 0.5368], ["O", 0.4201, 0.5186, 0.9011], ["Al", 0.5853, 0.2019, 0.6753], ["Y", 0.6313, 0.0086, 0.8548], ["O", 0.5806, 0.6686, 0.7578], ["O", 0.573, 0.4177, 0.8533], ["Y", 0.7295, 0.3431, 0.8218], ["Al", 0.6578, 0.3771, 0.7174], ["O", 0.1279, 0.6112, 0.5614], ["Y", 0.5466, 0.9085, 0.5518], ["O", 0.5576, 0.7018, 0.6576]]}, "definitions": "The barrier for holes is the channel's valence edge less the insulator's, and that for electrons is the insulator's conduction edge less the channel's. By our own rule, the glass's valence edge passes over one filled level for every 20 anions, which in oxides usually puts it 0.2 to 0.7 eV under the highest, and with nitrogen can put it further. Its conduction edge passes over up to as many empty levels that are spread over fewer than ten atoms.", "run_times": ["r²SCAN and HSE06 on the channel's crystal in our DFT code (8 atoms): 46 s on 16 vCPUs (Intel Xeon).", "melt, quench and vibrations of the glass with PET-MAD, 6 runs (110 atoms): 1,494 to 2,301 s each on 4 vCPUs (AMD EPYC).", "r²SCAN relaxation of the glass in our DFT code, 6 runs (110 atoms): 90 to 662 s each on 16 vCPUs (AMD EPYC, Intel Xeon).", "levels of the glass in our DFT code, once with HSE06 and twice with dielectric-dependent PBE0, 6 runs (110 atoms): 173 to 328 s each on 16 vCPUs (AMD EPYC, Intel Xeon).", "melt and quench of the insulator on the channel with PET-MAD, 10 runs (240 atoms): 968 to 1,513 s each on 16 vCPUs (AMD EPYC, Intel Xeon).", "r²SCAN relaxation of the stack in our DFT code, 10 runs (240 atoms): 226 to 551 s each on 16 vCPUs (Intel Xeon)."]}